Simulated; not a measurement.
{"formula": "LuCo2", "space_group": "Fd-3m", "property": "plasma frequency and Fermi velocity", "method": {"name": "r²SCAN", "program": "Our DFT code and BoltzTraP2 26.3.1", "known_error": "In our tests on 28 metals, its plasma frequencies missed the measured ones by 13% in the median and were mostly too high, most of all in the magnets Fe and FeSn, at 1.7 and 2.6 times the measured."}, "notes": ["BoltzTraP2 interpolated the bands from 84 irreducible k-points. The sums over the Fermi surface are at 300 K, without spin–orbit coupling. The plasma frequency is Drude's, unscreened. All electrons are taken to have one mean free path λ, which isn't calculated. Correlations that make electrons heavier are left out.", "These are the figures of the magnetic order that is given, and can change much with that order.", "The remaining notes are on the crystal's structure and ground state.", "r²SCAN can give a metal moments that are too large, or that the real one lacks, and can choose the wrong order."], "values": {"plasma_frequency_eV": 3.47, "rms_fermi_velocity_1e5_m_per_s": 2.51, "resistivity_times_mean_free_path_1e-16_ohm_m2": 13.2, "spin_polarisation_of_current_percent": 43}, "structure": {"origin_choice": 2, "cell": {"a": 7.053}, "sites": [["Lu", "8a", 0.125, 0.125, 0.125], ["Co", "16d", 0.5, 0.5, 0.5]], "relaxed_in": "r²SCAN", "starting_structure": "a measured one from the Crystallography Open Database"}, "ground_state": {"method": "r²SCAN", "program": "our DFT code", "energy_above_hull_meV_per_atom": 0, "magnetic_order": "ferromagnetic"}, "repeats": [{"of": "a sum over the Fermi surface", "report": ["Fermi surface at 300 K, on the structure that our DFT code relaxed, by BoltzTraP2 on VASP's bands in r²SCAN without spin–orbit coupling.", "The plasma frequency is 3.47 eV in all directions. The root-mean-square velocity is 2.47 × 10⁵ m/s.", "With one mean free path for all electrons, the resistivity times that path is 13.1 × 10⁻¹⁶ Ω m² in all directions.", "The mean plasma frequency is 2.94 eV for the majority spin and 1.85 eV for the minority spin, which add in squares. In this sum the two have 0.17 and 0.94 states per eV and atom, with root-mean-square velocities of 5.39 and 1.42 × 10⁵ m/s. With one relaxation time, the current's spin polarisation is 43%, in favour of the majority spin.", "Each run chooses its own uniform k-mesh, which here has 2,197 points, so part of any difference from another run may be the mesh's."], "run_times": {"this_calculation": ["BoltzTraP2, band interpolation and Boltzmann transport, 2 runs (6 atoms, 13 bands): 12 s (45 irreducible k-points) and 13 s (84 irreducible k-points) on 4 vCPUs (AMD EPYC)."]}}], "notes_on_the_results": {"notes": ["The mean plasma frequency is 2.93 eV for the majority spin and 1.86 eV for the minority spin, which add in squares. In these sums the two spins have 0.16 and 0.91 states per eV and atom, with root-mean-square velocities of 5.41 and 1.46 × 10⁵ m/s. With one relaxation time, the current's spin polarisation is 43%, in favour of the majority spin."]}, "run_times": {"this_property": ["Our DFT code, r²SCAN single point with band energies, 2 runs (6 atoms, 1,024 k-points, spin-polarised): 15 s (bands at 45 k-points) and 18 s (bands at 84 k-points) on 4 vCPUs (AMD EPYC).", "Our DFT code, r²SCAN single point with band energies (6 atoms, 1,024 k-points, bands at 320 k-points, spin-polarised): 13 s on 16 vCPUs (AMD EPYC).", "BoltzTraP2, band interpolation and Boltzmann transport, 2 runs (6 atoms, 13 bands): 11 s (45 irreducible k-points) and 11 s (84 irreducible k-points) on 4 vCPUs (Intel Xeon).", "Together these used 7.1 vCPU-minutes."]}}